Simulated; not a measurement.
{"formula": "Cr3C2", "space_group": "Cmcm", "property": "a calculation that gave no result", "of": {"calculation": "harmonic phonons", "settings": {"functional": "r2SCAN", "listed": true}}, "method": {"name": "harmonic phonons, for the crystal as relaxed in r²SCAN", "program": "dft"}, "notes": ["Those differ slightly, which adds to the error of any difference between the runs, and can by itself fail a check.", "The remaining notes are on the crystal's structure and ground state.", "A real form can lie above another if it is made at high pressure or temperature. DFT can also misrank two forms, as r²SCAN puts rutile above anatase, and hcp Co above bcc.", "r²SCAN puts the magnetic metals Cr, Fe and Co too low in energy beside many of their compounds, so one that has been made can seem unstable, most of all where that element is among its competing phases.", "r²SCAN can give a metal moments that are too large, or that the real one lacks, and can choose the wrong order."], "structure": {"cell": {"a": 2.823, "b": 9.227, "c": 7.023}, "sites": [["Cr", "4c", 0, 0.102, 0.25], ["Cr", "8f", 0, 0.36, 0.0694], ["C", "4a", 0, 0, 0], ["C", "4c", 0, 0.7457, 0.25]], "relaxed_in": "r²SCAN", "starting_structure": "a calculated one from the Materials Project"}, "ground_state": {"method": "r²SCAN", "program": "dft", "energy_above_hull_meV_per_atom": 27, "magnetic_order": "antiferromagnetic"}, "notes_on_the_results": {"notes": ["No spectrum is given, since one of its calculations didn't finish.", "The remaining notes are on the crystal's structure and ground state.", "The crystal lies 27 meV per atom above another structure of this formula, a measured one (COD 9009906) in space group Pnma."]}, "run_times": {"this_calculation": ["r²SCAN single point, 39 runs (spin-polarised): from 21 s (20 atoms, 384 k-points) to 10 min (40 atoms, 192 k-points) on 16 vCPUs, summing to 2.1 h.", "r²SCAN single point, 32 runs (80 atoms, 96 k-points, spin-polarised): 85 min to 3.2 h each on 16 vCPUs, summing to 71 h.", "r²SCAN single point, unfinished (80 atoms, 96 k-points, spin-polarised): 5.0 h on 16 vCPUs (Intel Xeon).", "Together these used 1243 vCPU-hours."]}}